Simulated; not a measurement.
{"formula": "CoPaF6", "space_group": "R-3", "property": "magnetic ground state among collinear orders", "method": {"name": "r²SCAN+U (U = 2.3 eV on Co)", "program": "dft", "known_error": "On oxides and halides with a U in our tests, it told rightly whether a magnet has a net moment or is an antiferromagnet in 158 of 184, missed measured ordered moments by 0.3 μB on average, and gave an order to 10 of 11 that really have none."}, "notes": ["The moments are spins alone, and a site's is that within a sphere whose radius is about 0.4 of its atom's shortest bond.", "The values with spin–orbit coupling rest on a further run, with no atom moved and the spins started along c. All the others leave it out.", "Few compounds of Pa have been made, so a missing competing phase is likelier than usual.", "A partly filled 5f shell has several states in r²SCAN, and a calculation can end in one that is up to 0.1 eV per atom above the lowest, with another gap and another ranking of the magnetic orders.", "The moments on protactinium are the spins alone, without the orbital moment, which opposes the spin and is usually as large or larger. The real moments on protactinium, and their order, may be quite different, or they may vanish.", "r²SCAN puts the filled 5f levels of protactinium too high and the empty ones too low, so the real gap may be much wider than r²SCAN's, as it was by 1.5 to 2 eV in our tests of three dioxides.", "With spin–orbit coupling a gap in r²SCAN+U is usually too narrow, so it needn't be nearer the real one than the gap without."], "caution": "Some of these results are doubtful; see the notes after them.", "values": {"magnetic_order": "ferromagnetic", "kind_of_order_is_decided_in_this_method": true, "net_moment_μB_per_formula_unit": 4.0, "magnetisation_T": 0.36, "site_moments_μB": {"Co": 2.65, "Pa": 0.81}, "with_spin_orbit": {"sizes_of_spin_moments_μB": {"Co": 2.65, "Pa": 0.76}, "net_spin_moment_μB_per_formula_unit": 3.94}, "without_it_on_the_same_k_points": {"sizes_of_spin_moments_μB": {"Co": 2.65, "Pa": 0.81}, "net_spin_moment_μB_per_formula_unit": 4.0}, "list_of_orders": [{"order": "parallel spins", "energy_meV_per_magnetic_atom": 0}, {"order": "spins opposed in 1/4 of the Co–Pa pairs at 4.02 Å and 1/3 of the Co–Co pairs at 5.53 Å", "energy_meV_per_magnetic_atom": 1.8}, {"order": "spins opposed in 1/3 of the Co–Pa pairs at 4.02 Å and 2/3 of the Co–Co pairs at 5.53 Å", "energy_meV_per_magnetic_atom": 2.4}, {"order": "Co opposed to Pa (spins opposed in all of the Co–Pa pairs at 4.02 Å and none of the Co–Co pairs at 5.53 Å)", "energy_meV_per_magnetic_atom": 7.1}]}, "structure": {"cell": {"a": 5.53, "c": 14.674}, "sites": [["Co", "3a", 0, 0, 0], ["Pa", "3b", 0, 0, 0.5], ["F", "18f", 0.0157, 0.3867, 0.7465]], "relaxed_in": "r²SCAN+U (U = 2.3 eV on Co)", "starting_structure": "a calculated one from the Alexandria database"}, "ground_state": {"method": "r²SCAN+U", "program": "dft", "energy_above_hull_meV_per_atom": 77}, "notes_on_the_results": {"notes": ["By their coarse meshes of k-points, the list's energies can be several meV off.", "The crystal's relaxation began in space group P-1 with 8 atoms in the primitive cell, and ended within 0.03 Å of the higher symmetry of space group R-3.", "The lowest calculated mixture of competing phases rests on the fitted energy of Co, with which that metal's compounds are usually off by 0.1 eV for each of its atoms, and seldom by over 0.3. Alloys and other metal-rich compounds of Co are left out in r²SCAN+U, and one of them might lower the mixture.", "The pairs that F bridges at over 140° are Co–F–Pa at 4.02 Å (143°).", "This is the lowest state found from nine collinear starts. The list's distances and energies, per Co or Pa atom, are from rougher runs with fewer k-points, on the structure relaxed from parallel spins. With the two compared states relaxed and with the full k-points, the best other state of short period (spins opposed in 1/3 of the Co–Pa pairs at 4.02 Å and 2/3 of Co–Co at 5.53 Å) lies 2.3 meV per Co or Pa atom higher. An order that turns over less often, as with two layers up and two down, or unevenly, as with one spin in four, lies closer to parallel spins, at +1.7 meV per Co or Pa atom with the full k-points, but isn't counted as the best other state. The list leaves out further states, from +3.5 up.", "The electrons with a U may settle in several states, and this is the lowest that a search found in this cell."]}}